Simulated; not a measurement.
{"material": "amorphous Sb₅₉Se₄₁", "nominal_atomic_percent": {"Sb": 59.0, "Se": 41.0}, "how_its_cells_were_made": "A learned potential (a NEP) cooled 6 melts of about 100 atoms (starting temperature 1200 K) at 0.7 to 6.3 K/ps, under 0.3 GPa, and another, PET-MAD, annealed them. VASP, in r²SCAN+rVV10 without spin, then relaxed each glass's atoms and volume at 0 K. The melts were cooled under a load, which was chosen to bring six trial glasses near their measured densities. So fast a quench leaves more disorder than a real glass has, and the composition may really crystallise or unmix.", "cell": "Number 6 of 6. One cell's values scatter about the glass's.", "atoms_in_the_cell": {"Sb": 60, "Se": 42}, "structure": {"method": "A learned potential's quench, last relaxed in r²SCAN+rVV10 by our DFT code.", "cubic_cell_side_angstrom": 14.796, "positions_angstrom": {"Sb": [[1.75, 9.47, 1.88], [13.41, 9.21, 8.49], [12.86, 14.61, 0.68], [7.95, 9.39, 9.83], [8.32, 3.52, 2.36], [7.49, 7.76, 13.27], [8.67, 3.99, 10.57], [12.79, 3.56, 13.84], [9.73, 14.34, 2.65], [6.08, 5.19, 5.22], [5.99, 10.92, 12.51], [9.75, 2.89, 8.15], [0.98, 1.97, 1.62], [3.94, 6.1, 13.11], [0.22, 3.79, 7.49], [7.47, 8.83, 7.01], [13.46, 14.44, 4.65], [0.52, 6.93, 2.5], [6.93, 13.27, 13.99], [6.31, 11.33, 3.27], [4.08, 11.6, 6.95], [2.02, 6.0, 6.92], [3.03, 5.56, 2.52], [11.35, 6.29, 1.56], [6.68, 4.97, 13.76], [10.24, 11.69, 6.27], [10.58, 0.09, 11.42], [12.87, 12.46, 12.37], [12.88, 6.55, 5.65], [1.28, 7.86, 12.76], [4.86, 1.52, 1.21], [12.79, 11.98, 7.57], [0.7, 11.04, 9.39], [9.83, 14.53, 5.96], [8.5, 13.64, 10.0], [4.26, 13.72, 0.15], [9.94, 6.66, 12.21], [9.88, 8.43, 4.16], [12.09, 8.61, 12.2], [1.52, 0.92, 11.76], [4.67, 8.81, 7.36], [8.7, 1.94, 12.59], [7.94, 0.68, 7.88], [5.49, 5.53, 8.88], [0.28, 5.93, 14.58], [4.21, 8.3, 0.77], [2.16, 3.11, 3.98], [3.95, 12.26, 10.94], [7.91, 6.0, 7.37], [11.35, 10.13, 0.98], [6.24, 0.44, 12.0], [6.23, 8.5, 2.86], [6.27, 13.01, 5.65], [11.98, 1.95, 9.69], [3.12, 4.17, 11.06], [13.06, 3.19, 2.01], [4.07, 7.86, 4.69], [1.97, 14.16, 8.51], [2.53, 13.69, 4.72], [2.42, 6.66, 9.74]], "Se": [[4.63, 2.04, 13.42], [8.47, 11.72, 2.05], [11.61, 4.0, 11.26], [4.21, 4.13, 6.82], [2.67, 4.48, 0.07], [6.36, 5.1, 1.54], [11.68, 12.8, 3.55], [0.03, 10.83, 11.88], [12.85, 5.17, 7.86], [4.1, 12.17, 2.25], [6.2, 3.28, 9.87], [10.29, 4.52, 14.74], [10.0, 5.8, 3.79], [10.0, 7.79, 9.82], [13.87, 12.32, 14.77], [13.33, 0.98, 13.18], [3.92, 10.33, 13.96], [4.85, 0.16, 4.75], [3.23, 1.26, 9.76], [2.5, 9.89, 4.34], [10.78, 10.8, 12.65], [1.38, 0.7, 6.29], [10.41, 14.11, 0.11], [14.68, 14.64, 9.98], [11.25, 1.86, 3.28], [7.42, 1.31, 1.18], [9.76, 11.56, 8.94], [0.0, 8.22, 6.51], [13.21, 8.64, 14.61], [2.95, 9.96, 10.18], [5.6, 12.39, 8.92], [7.13, 2.92, 4.67], [14.44, 12.1, 5.56], [12.23, 9.15, 3.34], [0.75, 3.43, 11.83], [1.31, 14.29, 2.46], [12.17, 0.5, 6.79], [10.92, 8.01, 6.56], [14.57, 3.63, 4.89], [6.16, 7.51, 10.97], [14.79, 6.81, 10.72], [9.54, 8.19, 1.0]]}}, "density": {"method": "The volume that VASP's r²SCAN+rVV10 gave after the learned potential's quench.", "known_error": "It was about 4% under the measured density in 32 chalcogenide glasses and films.", "g_per_cm3": 5.45}, "thermal_conductivity": {"method": "Calculated by the harmonic theory of Allen and Feldman, in r²SCAN+rVV10 without spin, by our plane-wave PAW DFT code. That relaxed the cell's atoms again at its volume, to 0.003 eV/Å, and found its force constants by perturbation theory, at 300 eV and Γ. They were interpolated to 4×4×4 wavevectors. The long-ranged forces of the Born charges are left out in this cell, where the filled and empty levels at that k-point, which may be a defect's, lie within 0.5 eV, and the levels there are smeared by 0.05 eV. A mode's diffusivity sums its couplings to the others by the heat flux, and we gave that sum's delta function a Gaussian's standard deviation of 0.31 meV, which is four spacings of the lower half of the modes. The modes have Bose–Einstein statistics, and the structure is frozen at every temperature. Anharmonicity, the long free paths of sound waves, any electrons' heat and a film's interfaces are left out.", "known_error": "It usually reads low, and it failed its check on changes. For about 35 chalcogenide glasses and films at room temperature, it gave a median of about 0.75 of the measured value, and 0.6 to 1.15 for eight in ten. Most bulk selenides read about 0.7, as did Ge₂Sb₂Te₅, the best-measured film, while one laboratory's films and two Te-rich glasses mostly read high. It followed the changes among bulk Ge–Ga–Se glasses, but among like tellurides it did worse than assuming none. Other temperatures are unchecked, and many such glasses soften or crystallise below 600 K.", "at_300_k_w_per_m_k": 0.141, "along_x_y_and_z_at_300_k_w_per_m_k": [0.13, 0.138, 0.156], "by_temperature_w_per_m_k": {"100 K": 0.131, "150 K": 0.137, "200 K": 0.139, "250 K": 0.141, "300 K": 0.141, "400 K": 0.142, "500 K": 0.142, "600 K": 0.142}}, "notes_on_the_results": {"remarks": ["4 of the 6 melts showed Bragg peaks at first, and ended amorphous only when cooled again, faster."]}, "run_times": ["r²SCAN+rVV10 relaxation, perturbation theory and Allen–Feldman sums in our DFT code (102 atoms): 2,573 s on 16 vCPUs (AMD EPYC)."]}